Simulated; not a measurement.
{"formula": "ScZrAl2", "space_group": "P4/mmm", "property": "surface energy and work function", "of": {"face": "(0 0 1)", "terminations": ["Al, with Zr at 2.09 Å beneath it as cut", "Sc, with Al at 2.11 Å beneath it as cut"]}, "method": {"name": "r²SCAN on a slab", "program": "dft", "known_error": "In our r²SCAN tests on four faces of Fe and Ni, work functions were 0.25 to 1.0 eV too low, and Fe's mean surface energy matched measurement; other magnets' are untested."}, "notes": ["The slab was started in the crystal's magnetic order, and no other was tried at the face.", "The surface stress is rough: in our test on one face of a metal, it went from 0.8 to 1.9 N/m with the mesh and the thickness.", "The cut breaks 43.4 Sc–Al (3.01 Å) bonds per nm², for the two new faces together.", "The slab's two sides differ, so its energy and stress are their means, and any pair of numbers is in the order of the terminations.", "The slab is bare and stoichiometric. A learned potential (PET-OMat) chose its cut and starting positions, from which r²SCAN relaxed it, with its middle held. A reconstruction may have been missed, and no other thickness was tried."], "caution": "The crystal's structure or ground state is in some doubt; see the notes after the results.", "values": {"mean_surface_energy_J_per_m2": 1.79, "work_function_eV": [3.8, 3.82], "mean_tensile_surface_stress_averaged_over_directions_N_per_m": -0.1, "outer_atoms_move_out_from_slab_middle_A": [{"Al": -0.11}, {"Sc": -0.12}]}, "structure": {"cell": {"a": 3.035, "c": 8.38}, "sites": [["Sc", "1a", 0, 0, 0], ["Zr", "1b", 0, 0, 0.5], ["Al", "2h", 0.5, 0.5, 0.2511]], "relaxed_in": "r²SCAN", "starting_structure": "a calculated one from the Alexandria database", "slab": {"atoms": 8, "thickness_A": 16.8, "surface_cell": {"a": 3.04, "b": 3.04, "gamma": 90.0}}}, "ground_state": {"method": "r²SCAN", "program": "dft", "energy_above_hull_meV_per_atom": 39, "magnetic_order": "antiferromagnetic", "kind_of_order_is_decided_in_this_method": false}, "notes_on_the_results": {"notes": ["The remaining notes are on the crystal's structure and ground state.", "The magnetic order is undecided, since the lowest states are too close to rank with confidence. DFT often gives a metal weak moments that the real one lacks, so this one's may not be real."]}, "run_times": {"this_property": ["The learned potential PET-OMat, first guess at the structure, which DFT may not use (8 atoms): 11 s on 4 vCPUs (AMD EPYC).", "The learned potential PET-OMat, screening and relaxations of candidate slabs, 3 runs (at most 96 atoms): from 22 s (1 face) to 2.3 min (14 faces) on 16 vCPUs (AMD EPYC), summing to 3.1 min.", "r²SCAN relaxation in a fixed cell, 5 runs (spin-polarised, cell with vacuum): from 21 s (8 atoms, 144 k-points, 4 steps) to 4.8 min (32 atoms, 36 k-points, 5 steps) on 16 vCPUs, summing to 10 min.", "r²SCAN single point, 6 runs (spin-polarised): from 9 s (8 atoms, 1,296 k-points) to 3.7 min (32 atoms, 72 k-points, cell with vacuum) on 16 vCPUs, summing to 9.3 min.", "r²SCAN single point (8 atoms, 324 k-points, spin-polarised, cell with vacuum): 64 s on 4 vCPUs (Intel Xeon).", "Together these used 6.0 vCPU-hours.", "These runs were for 4 cuts of its faces together."]}}